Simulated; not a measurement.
{"formula": "LiPbI3", "space_group": "P2_1/m", "property": "spin–orbit splittings at the band edges", "method": {"name": "r²SCAN with spin–orbit coupling", "program": "dft", "known_error": "In our tests on 11 semiconductors with no atom heavier than tellurium, r²SCAN's split-off energies were typically 5% under the measured ones (in Carrier and Wei, arXiv:cond-mat/0403409), while its gaps are usually too narrow, and its spin splittings have had only one test against measurement (Sakano et al., arXiv:1205.3005)."}, "notes": ["The bands, and so the gap, were made self-consistent with spin–orbit coupling, with no atom moved.", "The crystal has an inversion, which with time reversal keeps every level twofold, so no band's spins are split.", "Coordinates of k are in the reciprocal axes of the conventional cell.", "The remaining notes are on the crystal's structure and ground state.", "Without spin–orbit coupling, the gap in r²SCAN+rVV10 of a halide of Tl or Pb is typically about 10% too narrow.", "With spin–orbit coupling a gap in r²SCAN+rVV10 is usually too narrow, so it needn't be nearer the real one than the gap without."], "caution": "The crystal's structure or ground state is in some doubt; see the notes after the results.", "values": {"r²SCAN_gap_without_the_coupling_eV": 3.0, "r²SCAN_gap_with_the_coupling_eV": 2.19, "valence_top_at": "near k = (0, 0.25, 0)", "conduction_bottom_at": "zone-boundary point k = (0, 0, 0.5)", "valence_spin_splitting_meV": 0, "valence_spin_splitting_coefficient_α_eV_Å": 0, "conduction_spin_splitting_meV": 0, "conduction_spin_splitting_coefficient_α_eV_Å": 0}, "structure": {"cell": {"a": 7.645, "b": 4.639, "c": 10.892, "beta": 91.78}, "sites": [["Li", "2e", 0.1222, 0.25, 0.412], ["Pb", "2e", 0.4063, 0.25, 0.8316], ["I", "2e", 0.0439, 0.25, 0.6627], ["I", "2e", 0.4636, 0.25, 0.3452], ["I", "2e", 0.7603, 0.25, -0.0046]], "relaxed_in": "r²SCAN+rVV10", "starting_structure": "a calculated one from the Alexandria database"}, "ground_state": {"method": "r²SCAN+rVV10", "program": "dft", "energy_above_hull_meV_per_atom": 19, "magnetic_order": "none"}, "notes_on_the_results": {"notes": ["Without the coupling, neither edge is a threefold level that lies clear of the other bands, so no split-off energy is given.", "The remaining notes are on the crystal's structure and ground state.", "Learned potentials relaxed some other structures of this formula and put them higher, and DFT didn't calculate them, so one may still be lower."]}, "run_times": {"this_property": ["r²SCAN single point, 2 runs (10 atoms): 15 s (24 k-points) and 28 s (96 k-points) on 4 vCPUs (Intel Xeon).", "r²SCAN single point with band energies (10 atoms, 24 k-points, bands at 69 k-points): 13 s on 16 vCPUs (Intel Xeon).", "r²SCAN single point with band energies, 2 runs (10 atoms, 24 k-points): 24 s (bands at 15 k-points) and 33 s (bands at 40 k-points) on 4 vCPUs (Intel Xeon).", "r²SCAN+SOC single point with band energies (10 atoms, 24 k-points, with a search for the band edges over many further k-points): 14 s on 16 vCPUs (AMD EPYC).", "Together these used 14 vCPU-minutes."]}}